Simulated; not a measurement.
{"formula": "Ba2PuPoO6", "space_group": "C2/m", "property": "relaxed structure and formation energy", "method": {"name": "r²SCAN", "program": "dft", "known_error": "On compounds of Pa to Cm in our tests, with or without rVV10, it missed over 50 measured formation enthalpies by 0.07 to 0.08 eV per atom and 147 volumes by 2.2% on average."}, "notes": ["DFT took every step of the relaxation. No distortion of lower symmetry was looked for, except any that an order of spins or orbitals brings, so the crystal may be unstable against one.", "The values with spin–orbit coupling rest on a further run, with no atom moved and the spins started along c. All the others leave it out. With Pa to Cm we haven't tested the coupling's effect on the formation energy against measurement, and it can differ much between functionals and between programs.", "The hull is built from a list of measured and predicted phases of these elements, in the same method. Most of those were relaxed by a learned potential and then loosely by DFT, which in a few left the potential's cell as it was.", "In our tests the cohesive energies of Th to Cm missed by up to 1 eV per atom.", "Without spin–orbit coupling, which lowers free atoms of Tl, Pb, Bi and Po, the cohesive energy is too high.", "The density takes Po's mass number as 209.", "The density takes Pu's mass number as 244.", "A label such as O1 counts that element's sites, in the structure's order.", "Nearly all the compounds of Po from which the hull is built are copies of like elements' compounds, so a missing competing phase is likelier than usual.", "A partly filled 5f shell has several states in r²SCAN, and a calculation can end in one that is up to 0.1 eV per atom above the lowest, with another gap and another ranking of the magnetic orders. An order of the 5f electrons can distort a crystal far more here than it really does: in our tests it strained a cubic one by 3.5%.", "The moments on plutonium are the spins alone, without the orbital moment, which opposes the spin and is usually as large or larger. The real moments on plutonium, and their order, may be quite different, or they may vanish.", "With spin–orbit coupling a gap in r²SCAN is usually too narrow, so it needn't be nearer the real one than the gap without.", "r²SCAN can choose the wrong magnetic order, or give one to a crystal that really has none."], "caution": "Some of these results are doubtful; see the notes after them.", "values": {"formation_energy_eV_per_atom": -2.648, "energy_above_hull_meV_per_atom": 0, "cohesive_energy_eV_per_atom": 5.3, "band_gap_eV": 0.83, "gap_is_direct": false, "least_direct_gap_eV": 1.19, "density_g_per_cm3": 8.1, "volume_Å3_per_atom": 16.89, "magnetic_order": "ferromagnetic", "kind_of_order_is_decided_in_this_method": false, "net_moment_μB_per_formula_unit": 4.0, "formation_energy_with_spin_orbit_eV_per_atom": -2.595, "band_gap_with_spin_orbit_eV": 0.68, "dimensions_of_bonding": 3, "is_polar": false, "nearest_neighbours_Å": {"Pu–O": 2.22, "Po–O": 2.24, "Ba–O": 2.7}, "neighbours": {"Ba": "11 O at 2.70 to 3.44 Å [1 more O at 3.55 Å]", "Pu": "6 O (2 at 2.22 and 4 at 2.23 Å) [PuO₆ octahedron]", "Po": "6 O (4 at 2.24 and 2 at 2.25 Å) [PoO₆ octahedron]", "O1": "1 Pu at 2.22 Å, 1 Po at 2.25 Å and 3 Ba (1 at 2.70 and 2 at 3.14 Å)", "O2": "1 Pu at 2.23 Å, 1 Po at 2.24 Å and 4 Ba (2 at 2.79 to 2.82 and 2 at 3.39 to 3.44 Å)"}, "shortest_distances_of_other_pairs_Å": {"Ba–Po": 3.76, "Ba–Pu": 3.77}, "lowest_mixture_of_other_formulas": [{"formula": "BaPoO3", "space_group": "I4/mcm", "share_of_atoms": 0.5, "formation_energy_eV_per_atom": -1.952, "structure_is_by_analogy": true}, {"formula": "BaPuO3", "space_group": "Pnma", "share_of_atoms": 0.5, "formation_energy_eV_per_atom": -3.34, "structure_is_from": "the Materials Project"}], "energy_above_that_mixture_meV_per_atom": -1}, "structure": {"cell": {"a": 10.713, "b": 6.182, "c": 6.256, "beta": 125.37}, "sites": [["Ba", "4i", 0.2482, 0, 0.7385], ["Pu", "2a", 0, 0, 0], ["Po", "2d", 0, 0.5, 0.5], ["O", "4i", 0.2487, 0, 0.171], ["O", "8j", 0.0446, 0.2483, 0.2949]], "relaxed_in": "r²SCAN", "before_relaxation": {"source": "a calculated one, made by putting other elements into a structure from the Materials Project or the Crystallography Open Database, with its cell estimated from like compounds, by learned potentials and a fit to DFT's volumes", "space_group": "R-3", "cell": {"a": 6.253, "c": 14.964}, "sites": [["Ba", "6c", 0, 0, 0.2467], ["Pu", "3a", 0, 0, 0], ["Po", "3b", 0, 0, 0.5], ["O", "18f", 0.0381, 0.4414, 0.7453]]}}, "notes_on_the_results": {"notes": ["The crystal's relaxation began in space group R-3 with 10 atoms in the primitive cell, and didn't keep that symmetry.", "Through its 11 O, Ba shares faces with 4 Ba, 3 Pu and 3 Po, edges with 2 Ba, 1 Pu and 1 Po, and corners with 10 Ba. Through its 6 O, Pu shares faces with 6 Ba, edges with 2 Ba, and corners with 6 Po. Through its 6 O, Po shares faces with 6 Ba, edges with 2 Ba, and corners with 6 Pu.", "The formation energy is relative to bcc Ba, distorted δ-Pu (not its usual form, antiferromagnetic in r²SCAN, unlike the real metal), simple cubic Po and O₂ molecules.", "Another structure of this formula, one built by analogy with a form of Ba₂PbCeO₆, in space group R-3, lies 2 meV per atom above the crystal, which counts as a tie, and has nearly the same volume.", "Polonium and plutonium have no stable isotopes, so this crystal is radioactive.", "The magnetic order is undecided, since the lowest states are too close to rank with confidence.", "The gap depends on the order: in r²SCAN and on the same k-points, another state, with opposed spins and no net moment, has a gap that is 0.10 eV wider.", "The band gap is indirect, from the zone-boundary point k = (0, 0, 0.5) to the zone-boundary point k = (1, 0, 0). Both edges of the gap belong to the majority spin. The least direct gap within one spin lies at the zone-boundary point k = (1, 0, 0). r²SCAN puts the filled 5f levels of plutonium too high and the empty ones too low, so the real gap may be much wider than r²SCAN's, as it was by 1.5 to 2 eV in our tests of three dioxides. Here k is in the reciprocal axes of the conventional cell.", "Spin–orbit coupling changes the gap by at most a third, and on average narrows the direct gaps by under a third of the least one, so the bands are taken not to be inverted by it."]}, "run_times": {"relaxation_and_ground_state": ["r²SCAN single point, 4 runs (10 atoms, spin-polarised): from 21 s (128 k-points, light settings) to 1.8 min (6×6×6 k-mesh) on 4 vCPUs, summing to 3.3 min.", "r²SCAN single point, 8 runs (spin-polarised): from 26 s to 2.3 min (both of those: 20 atoms, 64 k-points, light settings) on 16 vCPUs, summing to 8.8 min.", "r²SCAN relaxation, 4 runs (spin-polarised): from 2.3 min (10 atoms, 6×6×6 k-mesh, 8 steps) to 5.5 min (20 atoms, 60 k-points, 16 steps) on 16 vCPUs, summing to 13 min.", "r²SCAN single point with band energies, 3 runs (10 atoms, 6×6×6 k-mesh, spin-polarised): from 46 s (bands at 60 k-points) to 66 s (bands at 30 k-points) on 16 vCPUs (AMD EPYC), summing to 2.8 min.", "r²SCAN single point with band energies (10 atoms, 4×4×4 k-mesh, bands at 14 k-points, spin-polarised): 1.7 min on 4 vCPUs (Intel Xeon).", "r²SCAN+SOC single point with band energies, 2 runs (10 atoms, 4×4×4 k-mesh): 83 s (bands at 14 k-points) and 3.3 min (with a search for the band edges over many further k-points) on 16 vCPUs.", "Together these used 8.0 vCPU-hours."]}}